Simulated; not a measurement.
{"formula": "Pd8TeSe2", "space_group": "C2/m", "property": "orbital make-up of the electronic states", "method": {"name": "r²SCAN, with Löwdin's projections of the states", "program": "our DFT code", "known_error": "In our tests on 61 crystals, our DFT code and VASP agreed within 0.05 eV on a centre and 1 point on a share nine times in ten, but another choice of orbitals often changes a share by 10 to 60% of itself, and typically moves a centre by 0.1 eV, or by 0.3 for an early metal's d and 0.7 for a metal's p."}, "notes": ["Our DFT code projects the states on free atoms' orbitals, made orthogonal by Löwdin's method, and our own script averages over energy, so counts and shares are approximate.", "A shell's centre is the mean energy of the middle 80% of its filled states, over all its element's atoms, and its marks are the means around their 10% and 90% points. Its count includes its share of the bonds, so a formally empty shell has one too.", "Energies are from the Fermi level, and states are counted down to −12 eV, or −17 for Te 5s, Te 5p and Se 4p. A shell may have gaps between its marks, so its centre is a mean and needn't be a level. Weight in a distant band can pull a mark far out, and the centre too.", "Densities of states are of both spins, and are converged to about 5%, except beside narrow peaks and in dips. Those at the Fermi level are averaged over about 0.1 eV, so beside a steep edge they take in its tail.", "The rest of the states lies in shells that aren't named, such as most elements' outer s, or in no orbital, as between the atoms. Most metals' empty p shells aren't projected on, so their neighbours' counts and shares take in part of that weight.", "These states are calculated without spin–orbit coupling, which would split Se 4p and Te 5p."], "structure": {"cell": {"a": 14.392, "b": 4.267, "c": 6.568, "beta": 115.66}, "sites": [["Pd", "4i", 0.0885, 0, 0.4588], ["Pd", "4i", 0.1778, 0, 0.9535], ["Pd", "4i", 0.3139, 0, 0.7069], ["Pd", "4i", 0.4637, 0, 0.2028], ["Te", "2a", 0, 0, 0], ["Se", "4i", 0.3223, 0, 0.3364]], "relaxed_in": "r²SCAN", "starting_structure": "a calculated one from the Alexandria database"}, "values": {"filled_shells": {"Pd 4d": {"electrons_per_atom": 9.3, "centre_eV": -2.75, "lower_mark_eV": -5.0, "upper_mark_eV": -1.1}, "Te 5s": {"electrons_per_atom": 1.7, "centre_eV": -12.71, "lower_mark_eV": -13.4, "upper_mark_eV": -4.1}, "Te 5p": {"electrons_per_atom": 3.9, "centre_eV": -5.36, "lower_mark_eV": -6.9, "upper_mark_eV": -1.2}, "Se 4p": {"electrons_per_atom": 4.2, "centre_eV": -5.45, "lower_mark_eV": -6.9, "upper_mark_eV": -1.1}}, "states_at_the_fermi_level_per_eV_per_atom": 0.48, "mean_states_per_eV_per_atom_in_ranges_from_the_fermi_level": {"−1.5 to 0 eV": 0.96, "−0.3 to 0 eV": 0.56, "0 to 0.3 eV": 0.5, "0 to 1.5 eV": 0.38}, "shares_at_the_fermi_level_percent": {"Pd 4d": 59, "Se 4p": 19, "Te 5p": 8, "Te 5s": 2, "the rest": 12}, "states_at_the_fermi_level_per_eV_per_atom_of_its_element": {"Pd 4d": 0.39, "Te 5s": 0.096, "Te 5p": 0.41, "Se 4p": 0.51}}, "ground_state": {"method": "r²SCAN", "program": "our DFT code", "energy_above_hull_meV_per_atom": 72, "magnetic_order": "none"}, "notes_on_the_results": {"notes": ["Within 1.5 eV of the Fermi level the density of states, per eV and atom and averaged over about 0.1 eV, is highest (1.75) at −1.45 eV. Within 1.5 eV of the Fermi level it is lowest (0.068) at +1.30 eV."]}, "run_times": {"this_property": ["Our DFT code, r²SCAN single point with density of states (11 atoms, 486 k-points, 2,816-point k-mesh for the density of states): 99 s on 16 vCPUs (Intel Xeon)."]}}